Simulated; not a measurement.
{"formula": "KAmW2O8", "space_group": "C2/m", "property": "magnetic ground state among collinear orders", "method": {"name": "r²SCAN", "program": "dft", "known_error": "On compounds of Ce, Yb and the actinides in our tests, it told rightly whether a magnet has a net moment or is an antiferromagnet in 29 of 41, and gave moments to 30 of 43 that have no magnetic order."}, "notes": ["The moments are spins alone, and a site's is that within a sphere whose radius is about 0.4 of its atom's shortest bond.", "The values with spin–orbit coupling rest on a further run, with no atom moved and the spins started along c. All the others leave it out.", "Nearly all the compounds of Am from which the hull is built are copies of like elements' compounds, so a missing competing phase is likelier than usual.", "A partly filled 5f shell has several states in r²SCAN, and a calculation can end in one that is up to 0.1 eV per atom above the lowest, with another gap and another ranking of the magnetic orders. In our tests against measurement, r²SCAN bound trivalent americium too weakly, by about 0.8 eV for each Am atom, and tetravalent by 0.4. So it can make americium divalent where it really isn't.", "The moments on americium are the spins alone, without the orbital moment. In trivalent americium, the usual kind, the orbital moment cancels the spin, so americium may really have no moment.", "r²SCAN puts the filled 5f levels of americium too high and the empty ones too low, so the real gap may be much wider than r²SCAN's, as it was by 1.5 to 2 eV in our tests of three dioxides.", "With spin–orbit coupling a gap in r²SCAN is usually too narrow, so it needn't be nearer the real one than the gap without."], "caution": "Some of these results are doubtful; see the notes after them.", "values": {"magnetic_order": "antiferromagnetic", "kind_of_order_is_decided_in_this_method": true, "net_moment_μB_per_formula_unit": 0.0, "site_moments_μB": {"Am": [5.49, -5.49]}, "with_spin_orbit": {"sizes_of_spin_moments_μB": {"Am": 5.3}}, "without_it_on_the_same_k_points": {"sizes_of_spin_moments_μB": {"Am": 5.49}}, "list_of_orders": [{"order": "spins opposed in all of the Am–Am pairs at 4.15 Å, all at 5.24 Å and none at 6.25 Å", "energy_meV_per_magnetic_atom": -1.2}, {"order": "the ground state's order (spins opposed in all of the Am–Am pairs at 4.15 Å, all at 5.24 Å and all at 6.25 Å)", "energy_meV_per_magnetic_atom": -1.1}, {"order": "spins opposed in all of the Am–Am pairs at 4.15 Å, half at 5.24 Å and half at 6.25 Å", "energy_meV_per_magnetic_atom": -0.6}, {"order": "parallel spins", "energy_meV_per_magnetic_atom": 0}]}, "structure": {"cell": {"a": 10.203, "b": 10.712, "c": 7.506, "beta": 125.8}, "sites": [["K", "4i", 0.1883, 0, 0.5259], ["Am", "4g", 0, 0.1935, 0], ["W", "4h", 0, 0.333, 0.5], ["W", "4i", 0.3025, 0, 0.0603], ["O", "4i", 0.0794, 0, 0.901], ["O", "4i", 0.4835, 0, 0.657], ["O", "8j", 0.0445, 0.2326, 0.3539], ["O", "8j", 0.1655, 0.3718, 0.0607], ["O", "8j", 0.2176, 0.3726, 0.7338]], "relaxed_in": "r²SCAN", "starting_structure": "a guess, made by putting other elements into another crystal's structure, with its cell estimated from like compounds, by learned potentials and a fit to DFT's volumes"}, "ground_state": {"method": "r²SCAN", "program": "dft", "energy_above_hull_meV_per_atom": 0}, "notes_on_the_results": {"notes": ["By their coarse meshes of k-points, the list's energies can be several meV off.", "Spins are opposed in all of the Am–Am pairs at 4.15 Å and in all at 5.24 Å. The spins form alternating (110) layers, 2.5 to 4.0 Å apart.", "This is the lowest state found from ten collinear starts. The list's distances and energies, per Am, are from rougher runs with fewer k-points, on the structure relaxed from parallel spins. With the full k-points, and relaxed only where that promised a gain, this state lies 1.1 meV per Am below parallel spins. Relaxing this order promised next to no gain, so its structure is the one to which the parallel start relaxed. The order that is lowest in the list has no final run to set against this one, so the pattern of the opposed spins is in doubt. The list leaves out further states, from 0.0 up."]}}